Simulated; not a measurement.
{"formula": "C15H15MnN5O4", "space_group": "P-1", "property": "electric field gradients and quadrupole couplings", "method": {"name": "r²SCAN+rVV10", "program": "dft", "known_error": "In our tests on 74 crystals, none a known magnet or with a U, 83 quadrupole couplings lay typically 10% from the measured ones, but small ones can be far off, and in four salts with nearly degenerate d orbitals Fe's Mössbauer splittings were mostly 1.6 to 3 times too large."}, "notes": ["The gradients are for atoms at rest. Vzz is the tensor's principal value of largest size. A coupling is the size of eQVzz/h, for the isotope's tabulated quadrupole moment Q (Stone, IAEA, INDC(NDS)-0833, 2021). A site's number counts its element's sites in the structure's order.", "The gradients are those of the magnetic state, whose order, uneven filling of the orbitals or slight distortion can give a site a gradient or an asymmetry that the structure's symmetry forbids. Where it makes a site's atoms differ, the largest is given. An NQR line leaves out the hyperfine field of that order, which would split it.", "Our tests had no ²H, and no ¹⁴N in a molecule. Where water or a CH₃, NH₃ or NH₄ group turns, a measured coupling is an average, and can be far smaller.", "The remaining notes are on the crystal's structure and ground state.", "Without a U, the gap in r²SCAN+rVV10 of a compound with moments on an open d shell can be several times too narrow.", "r²SCAN+rVV10 can choose the wrong magnetic order, or give one to a crystal that really has none."], "caution": "Some of these results are doubtful; see the notes after them.", "structure": {"cell": {"a": 8.27, "b": 9.027, "c": 10.628, "alpha": 95.36, "beta": 92.73, "gamma": 107.25}, "sites": [["Mn", "2i", 0.1692, 0.3942, 0.3167], ["C", "2i", 0.0442, 0.8049, 0.5343], ["C", "2i", 0.0175, 0.7097, 0.9513], ["C", "2i", 0.0483, 0.1374, 0.8741], ["C", "2i", 0.0533, 0.7766, 0.077], ["C", "2i", 0.1541, 0.8617, 0.4287], ["C", "2i", 0.1124, 0.6168, 0.8875], ["C", "2i", 0.1799, 0.1187, 0.9507], ["C", "2i", 0.2063, 0.1874, 0.0758], ["C", "2i", 0.2588, 0.5803, 0.9274], ["C", "2i", 0.2904, 0.4915, 0.8241], ["C", "2i", 0.3383, 0.177, 0.1669], ["C", "2i", 0.4225, 0.6565, 0.3418], ["C", "2i", 0.4442, 0.8605, 0.7267], ["C", "2i", 0.4146, 0.2115, 0.6346], ["C", "2i", 0.4523, 0.0888, 0.162], ["O", "2i", 0.0744, 0.8799, 0.6413], ["O", "2i", 0.0796, 0.3228, 0.4906], ["O", "2i", 0.3527, 0.6104, 0.2321], ["O", "2i", 0.3575, 0.5898, 0.4366], ["N", "2i", 0.0586, 0.5536, 0.7675], ["N", "2i", 0.1099, 0.272, 0.122], ["N", "2i", 0.1687, 0.4786, 0.731], ["N", "2i", 0.3678, 0.272, 0.2763], ["N", "2i", 0.4996, 0.7524, 0.6616], ["H", "2i", 0.0255, 0.0822, 0.7773], ["H", "2i", 0.1365, 0.9711, 0.4041], ["H", "2i", 0.157, 0.7592, 0.1341], ["H", "2i", 0.1259, 0.7762, 0.3452], ["H", "2i", 0.1471, 0.4186, 0.6406], ["H", "2i", 0.2872, 0.8867, 0.4622], ["H", "2i", 0.2582, 0.0495, 0.9147], ["H", "2i", 0.3293, 0.6117, 0.0191], ["H", "2i", 0.3331, 0.889, 0.6923], ["H", "2i", 0.3191, 0.2473, 0.5811], ["H", "2i", 0.3911, 0.4395, 0.8115], ["H", "2i", 0.3664, 0.171, 0.7226], ["H", "2i", 0.4467, 0.685, 0.5758], ["H", "2i", 0.4358, 0.1142, 0.5759], ["H", "2i", 0.4569, -0.001, 0.0893]], "relaxed_in": "r²SCAN+rVV10", "starting_structure": "a measured one from the Crystallography Open Database"}, "values": {"sites": {"Mn": {"Vzz_1e21_V_per_m2": -3.92, "asymmetry": 1.0, "isotope": "55Mn", "quadrupole_coupling_size_MHz": 31.3, "highest_NQR_line_MHz": 8.29}, "C1": {"Vzz_1e21_V_per_m2": 3.96, "asymmetry": 0.43}, "C2": {"Vzz_1e21_V_per_m2": 2.66, "asymmetry": 0.74}, "C3": {"Vzz_1e21_V_per_m2": 3.94, "asymmetry": 0.08}, "C4": {"Vzz_1e21_V_per_m2": 2.62, "asymmetry": 0.13}, "C5": {"Vzz_1e21_V_per_m2": 0.65, "asymmetry": 0.59}, "C6": {"Vzz_1e21_V_per_m2": -1.68, "asymmetry": 0.56}, "C7": {"Vzz_1e21_V_per_m2": 2.41, "asymmetry": 0.23}, "C8": {"Vzz_1e21_V_per_m2": 2.59, "asymmetry": 0.72}, "C9": {"Vzz_1e21_V_per_m2": 1.71, "asymmetry": 0.54}, "C10": {"Vzz_1e21_V_per_m2": -2.63, "asymmetry": 0.15}, "C11": {"Vzz_1e21_V_per_m2": -1.63, "asymmetry": 0.67}, "C12": {"Vzz_1e21_V_per_m2": 4.03, "asymmetry": 0.37}, "C13": {"Vzz_1e21_V_per_m2": -2.7, "asymmetry": 0.3}, "C14": {"Vzz_1e21_V_per_m2": 0.64, "asymmetry": 0.9}, "C15": {"Vzz_1e21_V_per_m2": 1.27, "asymmetry": 0.26}, "O1": {"Vzz_1e21_V_per_m2": -13.2, "asymmetry": 0.3, "isotope": "17O", "quadrupole_coupling_size_MHz": 8.15, "highest_NQR_line_MHz": 2.4}, "O2": {"Vzz_1e21_V_per_m2": 10.0, "asymmetry": 0.97, "isotope": "17O", "quadrupole_coupling_size_MHz": 6.2, "highest_NQR_line_MHz": 1.65}, "O3": {"Vzz_1e21_V_per_m2": -12.1, "asymmetry": 0.41, "isotope": "17O", "quadrupole_coupling_size_MHz": 7.51, "highest_NQR_line_MHz": 2.19}, "O4": {"Vzz_1e21_V_per_m2": 9.52, "asymmetry": 0.99, "isotope": "17O", "quadrupole_coupling_size_MHz": 5.89, "highest_NQR_line_MHz": 1.56}, "N1": {"Vzz_1e21_V_per_m2": 7.31, "asymmetry": 0.79, "isotope": "14N", "quadrupole_coupling_size_MHz": 3.61, "highest_NQR_line_MHz": 3.42}, "N2": {"Vzz_1e21_V_per_m2": -7.32, "asymmetry": 0.03, "isotope": "14N", "quadrupole_coupling_size_MHz": 3.62, "highest_NQR_line_MHz": 2.75}, "N3": {"Vzz_1e21_V_per_m2": 5.78, "asymmetry": 0.72, "isotope": "14N", "quadrupole_coupling_size_MHz": 2.86, "highest_NQR_line_MHz": 2.66}, "N4": {"Vzz_1e21_V_per_m2": 7.32, "asymmetry": 0.86, "isotope": "14N", "quadrupole_coupling_size_MHz": 3.62, "highest_NQR_line_MHz": 3.49}, "N5": {"Vzz_1e21_V_per_m2": 5.74, "asymmetry": 0.58, "isotope": "14N", "quadrupole_coupling_size_MHz": 2.84, "highest_NQR_line_MHz": 2.54}, "H1": {"Vzz_1e21_V_per_m2": 2.78, "asymmetry": 0.04, "isotope": "2H", "quadrupole_coupling_size_MHz": 0.192, "highest_NQR_line_MHz": 0.146}, "H2": {"Vzz_1e21_V_per_m2": 2.74, "asymmetry": 0.02, "isotope": "2H", "quadrupole_coupling_size_MHz": 0.189, "highest_NQR_line_MHz": 0.143}, "H3": {"Vzz_1e21_V_per_m2": 2.8, "asymmetry": 0.08, "isotope": "2H", "quadrupole_coupling_size_MHz": 0.194, "highest_NQR_line_MHz": 0.149}, "H4": {"Vzz_1e21_V_per_m2": 2.83, "asymmetry": 0.03, "isotope": "2H", "quadrupole_coupling_size_MHz": 0.196, "highest_NQR_line_MHz": 0.148}, "H5": {"Vzz_1e21_V_per_m2": 2.44, "asymmetry": 0.19, "isotope": "2H", "quadrupole_coupling_size_MHz": 0.168, "highest_NQR_line_MHz": 0.134}, "H6": {"Vzz_1e21_V_per_m2": 2.88, "asymmetry": 0.03, "isotope": "2H", "quadrupole_coupling_size_MHz": 0.199, "highest_NQR_line_MHz": 0.151}, "H7": {"Vzz_1e21_V_per_m2": 2.91, "asymmetry": 0.07, "isotope": "2H", "quadrupole_coupling_size_MHz": 0.201, "highest_NQR_line_MHz": 0.154}, "H8": {"Vzz_1e21_V_per_m2": 2.85, "asymmetry": 0.07, "isotope": "2H", "quadrupole_coupling_size_MHz": 0.197, "highest_NQR_line_MHz": 0.151}, "H9": {"Vzz_1e21_V_per_m2": 2.68, "asymmetry": 0.1, "isotope": "2H", "quadrupole_coupling_size_MHz": 0.185, "highest_NQR_line_MHz": 0.143}, "H10": {"Vzz_1e21_V_per_m2": 2.71, "asymmetry": 0.02, "isotope": "2H", "quadrupole_coupling_size_MHz": 0.187, "highest_NQR_line_MHz": 0.141}, "H11": {"Vzz_1e21_V_per_m2": 2.86, "asymmetry": 0.09, "isotope": "2H", "quadrupole_coupling_size_MHz": 0.197, "highest_NQR_line_MHz": 0.153}, "H12": {"Vzz_1e21_V_per_m2": 2.87, "asymmetry": 0.01, "isotope": "2H", "quadrupole_coupling_size_MHz": 0.198, "highest_NQR_line_MHz": 0.149}, "H13": {"Vzz_1e21_V_per_m2": 2.18, "asymmetry": 0.19, "isotope": "2H", "quadrupole_coupling_size_MHz": 0.151, "highest_NQR_line_MHz": 0.12}, "H14": {"Vzz_1e21_V_per_m2": 2.86, "asymmetry": 0.03, "isotope": "2H", "quadrupole_coupling_size_MHz": 0.198, "highest_NQR_line_MHz": 0.15}, "H15": {"Vzz_1e21_V_per_m2": 3.05, "asymmetry": 0.07, "isotope": "2H", "quadrupole_coupling_size_MHz": 0.211, "highest_NQR_line_MHz": 0.162}}}, "ground_state": {"method": "r²SCAN+rVV10", "program": "dft", "energy_above_hull_meV_per_atom": 192, "magnetic_order": "antiferromagnetic", "kind_of_order_is_decided_in_this_method": false}, "notes_on_the_results": {"notes": ["By Löwdin's projections, Mn's d orbitals hold 5.22 electrons, and dxy + dx²−y² − (dxz + dyz)/2 − dz² is −0.02, with z along the axis of Vzz. These counts move charge from anions to cations, so they compare only between sites with like neighbours, and to about 0.03 electron. A positive imbalance makes Vzz more positive, but uneven p orbitals, which aren't counted, often outweigh it.", "Where the asymmetry is near 1, Vzz's sign and axis say little.", "The remaining notes are on the crystal's structure and ground state.", "The crystal's relaxation moved far from the starting structure.", "Its volume ends 7% smaller than in the measured structure from which it began. The calculation leaves out thermal and zero-point expansion.", "The magnetic order is undecided, since the lowest states are too close to rank with confidence.", "The gap depends on the order: in r²SCAN+rVV10 and on the same k-points, another state, with a net moment of 5.0 μB per formula unit, has a gap that is 0.08 eV narrower."]}, "run_times": {"this_property": ["r²SCAN+rVV10 single point with electric field gradients (80 atoms, 60 k-points, spin-polarised): 2.4 min on 16 vCPUs (AMD EPYC).", "r²SCAN+rVV10 single point (80 atoms, 60 k-points, spin-polarised): 6.4 min on 16 vCPUs (Intel Xeon).", "Together these used 2.3 vCPU-hours."]}}